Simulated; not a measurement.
{"formula": "InCrF3", "space_group": "C2/m", "property": "magnetic ground state among collinear orders", "method": {"name": "r²SCAN+U+rVV10 (U = 1 eV on Cr)", "program": "dft", "known_error": "On oxides and halides with a U in our tests, it told rightly whether a magnet has a net moment or is an antiferromagnet in 158 of 184, missed measured ordered moments by 0.3 μB on average, and gave an order to 10 of 11 that really have none. Its competing phases and elements may have used any of our builds. Put on one zero, their energies agreed within 0.13 meV per atom in nine of ten, but about one magnetic run in fifty ended in another state."}, "notes": ["The moments are spins alone, and a site's is that within a sphere whose radius is about 0.4 of its atom's shortest bond.", "In our tests on five chlorides and bromides, the gap in r²SCAN with a U was up to 1.5 eV too narrow. We have tested no fluoride, whose gap may be several eV too narrow."], "caution": "Some of these results are doubtful; see the notes after them.", "structure": {"cell": {"a": 15.619, "b": 3.161, "c": 7.509, "beta": 124.18}, "sites": [["In", "4i", 0.1348, 0, 0.3448], ["Cr", "4i", 0.3761, 0, 0.1806], ["F", "4i", 0.0578, 0, 0.8713], ["F", "4i", 0.2041, 0, 0.8146], ["F", "4i", 0.4264, 0, 0.5341]], "relaxed_in": "r²SCAN+U+rVV10 (U = 1 eV on Cr)", "starting_structure": "a calculated one from the Alexandria database"}, "values": {"magnetic_order": "antiferromagnetic", "kind_of_order_is_decided_in_this_method": true, "net_moment_μB_per_formula_unit": 0.0, "site_moments_μB": {"Cr": [3.17, -3.17]}, "list_of_orders": [{"order": "the ground state's order (spins opposed in none of the Cr–Cr pairs at 3.16 Å, all at 4.14 Å and none at 5.85 Å)", "energy_meV_per_magnetic_atom": -1.2}, {"order": "spins opposed in none of the Cr–Cr pairs at 3.16 Å, all at 4.14 Å and all at 5.85 Å", "energy_meV_per_magnetic_atom": -0.9}, {"order": "spins opposed in half of the Cr–Cr pairs at 3.16 Å, all at 4.14 Å and none at 5.85 Å", "energy_meV_per_magnetic_atom": -0.6}, {"order": "spins opposed in all of the Cr–Cr pairs at 3.16 Å, all at 4.14 Å and all at 5.85 Å", "energy_meV_per_magnetic_atom": -0.3}, {"order": "parallel spins", "energy_meV_per_magnetic_atom": 0}]}, "ground_state": {"method": "r²SCAN+U+rVV10", "program": "dft", "energy_above_hull_meV_per_atom": 174}, "notes_on_the_results": {"notes": ["By their coarse meshes of k-points, the list's energies can be several meV off.", "The crystal's relaxation moved far from the starting structure.", "Spins are parallel out to 3.66 Å, and opposed in all of the Cr–Cr pairs at 4.14 Å and in all at 5.21 Å. The spins form (001) layers 2.2 to 4.0 Å apart, two up and two down.", "This is the lowest state found from 18 collinear starts. The list's distances and energies, per Cr, are from rougher runs with fewer k-points, on the structure relaxed from parallel spins. With the two compared states relaxed and with the full k-points, this state lies 1.2 meV per Cr below parallel spins. The list leaves out further states, from −0.2 up.", "The electrons with a U may settle in several states, and this is the lowest that a search found in this cell."]}}